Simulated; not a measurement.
{"formula": "Rb6H4Se", "space_group": "Cmcm", "property": "electric field gradients and quadrupole couplings", "method": {"name": "r²SCAN+rVV10", "program": "dft", "known_error": "In our tests on 74 crystals, 83 quadrupole couplings of various elements lay typically 10% from the measured ones, and within 25% four times in five, though small ones can be far off."}, "notes": ["The gradients are for atoms at rest. Vzz is the tensor's principal value of largest size. A coupling is the size of eQVzz/h, for the isotope's tabulated quadrupole moment Q (Stone, IAEA, INDC(NDS)-0833, 2021). A site's number counts its element's sites in the structure's order.", "Our tests had no ²H.", "The remaining notes are on the crystal's structure and ground state.", "The gap in r²SCAN+rVV10 is typically 20 to 30% too narrow, by our tests."], "caution": "Some of these results are doubtful; see the notes after them.", "values": {"sites": {"Rb1": {"Vzz_1e21_V_per_m2": 3.15, "asymmetry": 0.56, "Vzz_axis": "at 78° to the line to its nearest atom, an H", "isotope": "87Rb", "quadrupole_coupling_size_MHz": 10.2, "highest_NQR_line_MHz": 5.34}, "Rb2": {"Vzz_1e21_V_per_m2": 3.68, "asymmetry": 0.54, "Vzz_axis": "along a", "isotope": "87Rb", "quadrupole_coupling_size_MHz": 11.9, "highest_NQR_line_MHz": 6.22}, "Rb3": {"Vzz_1e21_V_per_m2": 2.57, "asymmetry": 0.39, "Vzz_axis": "at 73° to the line to its nearest atom, an H", "isotope": "87Rb", "quadrupole_coupling_size_MHz": 8.31, "highest_NQR_line_MHz": 4.26}, "Rb4": {"Vzz_1e21_V_per_m2": 6.31, "asymmetry": 0.03, "Vzz_axis": "at 29° to the line to its nearest atom, an H", "isotope": "87Rb", "quadrupole_coupling_size_MHz": 20.4, "highest_NQR_line_MHz": 10.2}, "H1": {"Vzz_1e21_V_per_m2": 0.035, "asymmetry": 0.8, "isotope": "2H", "quadrupole_coupling_size_MHz": 0.0024, "highest_NQR_line_MHz": 0.0023}, "H2": {"Vzz_1e21_V_per_m2": 0.037, "asymmetry": 0.68, "isotope": "2H", "quadrupole_coupling_size_MHz": 0.0025, "highest_NQR_line_MHz": 0.0023}, "Se": {"Vzz_1e21_V_per_m2": -8.09, "asymmetry": 0.06}}}, "structure": {"cell": {"a": 4.517, "b": 13.592, "c": 21.398}, "sites": [["Rb", "4a", 0, 0, 0], ["Rb", "4c", 0, 0.1609, 0.25], ["Rb", "8f", 0, 0.2689, 0.587], ["Rb", "8f", 0, 0.4522, 0.1577], ["H", "8f", 0, 0.0932, 0.1223], ["H", "8f", 0, 0.3623, 0.0383], ["Se", "4c", 0, 0.8371, 0.25]], "relaxed_in": "r²SCAN+rVV10", "starting_structure": "a calculated one from the Alexandria database"}, "ground_state": {"method": "r²SCAN+rVV10", "program": "dft", "energy_above_hull_meV_per_atom": 30, "magnetic_order": "none"}, "notes_on_the_results": {"notes": ["Where the asymmetry is near 1, Vzz's sign and axis say little."]}, "run_times": {"this_property": ["r²SCAN+rVV10 single point with electric field gradients (22 atoms, 96 k-points): 16 s on 16 vCPUs (Intel Xeon)."]}}